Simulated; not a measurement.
{"material": "amorphous SiO₂/largely crystalline HfO₂ with an oxide layer of 75% Pa and 25% Eu", "family": "dipole layers between amorphous silica and largely crystalline hafnia", "design": {"dopant": "Pa", "codopant": "Eu", "share": 25}, "added_cations_1e14_per_cm2": {"Eu": 1.81, "Pa": 5.44}, "method": "Learned potentials made this structure. NEP89 quenched the two films, and PET-MAD relaxed them, and then, with every mass set to 25 u, melted the middle of the stack at 5000 K, held it at 3200 K for 4.5 ps, cooled it to 1400 K in 9 ps and then to 100 K, and relaxed it. r²SCAN in VASP at 420 eV (PAW, Γ point, dipole correction) then relaxed it for up to 12 steps, towards 0.12 eV/Å. Atoms tagged 0 stayed where the potentials put them, and those tagged 2 moved as one body. A threshold shift is the vacuum step of a blank, which is the same stack with a layer of HfO₂, less this stack's. The learned potential is poor for open 4f shells, so it melted Y in place of Eu, and only the DFT relaxation tells the two apart. There Eu is trivalent, with its 4f electrons held in the core, so their levels are left out of the gap. Our DFT code has no PAW file of Eu, Gd or Yb with 4f in the core, so VASP calculated these cells. The undoped ones are our DFT code's.", "check_against_measurements": "This method missed its check: for six elements, differences between mean shifts were 0.32 V off, where 0.25 was allowed and predicting no change gives 0.44. That supports a large change's direction, and not its size. The other quantities are unchecked. No measured shift was compared for Eu. No measured shift was compared for Pa.", "limits": "There is no silicon channel, gate metal or fixed charge, and the layer was put at the interface by hand. The potentials have no explicit long-range electrostatics. PET-MAD's energies favour large dipoles more than r²SCAN's do, so it probably exaggerates differences between layers. The slab's free faces can set its gap. The melt's height is fixed by an assumed volume for each oxide, which the added thickness mostly repeats.", "note": "This is one small glass. Its step scatters from glass to glass by 0.6 to 1.2 V, depending on the layer, so only the mean of many is a prediction. A state's shares are of its weight inside VASP's PAW spheres, and another division would give other shares.", "zero_of_the_shifts": "The blank only adds HfO₂ to HfO₂, which should shift nothing, yet its vacuum step lies 0.26 ± 0.05 V from that of the stack with no layer, for an unknown cause. So the zero of these shifts is unsure by about that much, and those from the blank were mostly more negative than the measured ones.", "threshold_shift_of_all_cells_V": {"mean": -0.34, "standard_error": 0.055, "cells": 128, "mean_from_the_stack_with_no_layer": -0.075}, "r2SCAN": {"vacuum_step_hafnia_less_silica_eV": -0.258, "slab_gap_eV": 2.874, "highest_filled_state_shares": {"O": 0.94, "Si": 0.0, "Hf": 0.06, "Eu": 0.0, "Pa": 0.0}, "lowest_empty_state_shares": {"O": 0.01, "Si": 0.0, "Hf": 0.0, "Eu": 0.0, "Pa": 0.98}, "threshold_shift_V": -1.124, "largest_force_left_eV_per_angstrom": 0.304, "dopants": {"Eu": {"effective_coordination_number": 6.12, "oxygen_bond_angstrom": 2.362, "share_of_its_oxygens_on_Si": 0.08, "share_of_its_oxygens_on_Hf": 0.42}, "Pa": {"effective_coordination_number": 5.66, "oxygen_bond_angstrom": 2.194, "share_of_its_oxygens_on_Si": 0.07, "share_of_its_oxygens_on_Hf": 0.61}}, "Si_O_Si_bridges": 47, "oxygens_on_one_Si": 2, "O_O_bonds": 0}, "structure_from_the_learned_potentials": {"cell_angstrom": [10.5, 10.5, 30.0], "elements": "O O O O O O O O Si O Si O O O Si O Si O O Si O Si O O Si Si Si O O O Si O O O Si O Si O O O Si O O O O O O O O Si Si Si Si O Si O O O O Si O O Si O Si O Si O O O Si Si Hf O O Hf Hf O O O O Hf O O O O O Hf O Hf O O O O Hf O O Hf O Hf O Hf O O O O O O Hf O O O O Hf Hf Hf O Hf O O Hf O O O Hf O Hf O O O Hf Hf O O Hf O Hf O O O Hf O Hf O O Eu Pa O O O Pa O O O O O O O O O O Pa O O Pa Eu O Pa Pa O", "tags": "00101010110110110010100000011110010101010110100010100010111100111010101121212222121221211112112121121212221122221211212211212212212211211112121111111111111111111111111111", "positions_angstrom": [[5.346, 7.885, 5.636], [6.791, 5.822, 6.037], [5.93, 0.218, 10.112], [0.037, 2.566, 6.852], [6.46, 6.629, 12.18], [3.437, 4.273, 8.271], [8.745, 5.464, 12.267], [1.665, 0.792, 5.884], [3.563, 8.986, 11.222], [9.359, 4.267, 20.866], [1.586, 2.216, 6.646], [7.303, 5.111, 10.08], [0.04, 9.044, 10.751], [2.336, 8.826, 7.382], [7.386, 0.838, 9.657], [2.016, 3.199, 10.394], [7.77, 0.373, 6.484], [4.191, 5.452, 6.012], [6.605, 3.981, 12.358], [1.474, 7.513, 7.858], [7.246, 2.317, 10.379], [8.383, 5.905, 6.306], [7.542, 0.557, 8.08], [5.347, 9.317, 7.832], [9.937, 8.491, 6.096], [5.214, 8.133, 8.947], [2.143, 9.734, 6.021], [8.805, 0.778, 17.26], [4.78, 8.617, 12.194], [3.852, 8.311, 9.778], [9.978, 10.468, 11.287], [5.153, 6.782, 8.031], [8.458, 3.424, 8.171], [2.099, 2.467, 13.081], [2.932, 2.97, 9.086], [3.437, 0.09, 11.002], [5.375, 6.476, 6.434], [7.21, 9.233, 12.437], [8.534, 5.994, 7.931], [2.222, 8.353, 11.826], [9.028, 3.075, 6.673], [9.469, 10.276, 12.816], [9.884, 4.88, 9.906], [8.937, 9.77, 6.185], [0.498, 6.48, 11.699], [9.098, 7.178, 5.559], [3.725, 9.862, 5.58], [1.899, 6.135, 7.079], [8.703, 0.211, 10.325], [8.52, 4.809, 9.041], [6.258, 8.166, 11.714], [2.922, 4.879, 6.84], [5.168, 9.394, 6.204], [10.449, 7.977, 7.55], [7.915, 10.448, 13.26], [0.84, 8.941, 5.317], [6.395, 8.1, 10.073], [0.508, 1.221, 11.255], [0.982, 0.329, 14.31], [1.249, 2.606, 11.723], [6.382, 10.398, 5.771], [2.355, 1.893, 8.032], [1.019, 7.775, 10.9], [4.282, 2.218, 9.577], [6.646, 2.437, 11.914], [8.192, 1.866, 5.976], [4.654, 1.095, 10.653], [2.261, 3.598, 6.048], [1.495, 7.254, 9.448], [8.988, 4.465, 5.821], [10.122, 5.143, 11.493], [7.243, 5.312, 11.701], [3.991, 2.425, 24.258], [6.903, 5.522, 18.934], [2.702, 4.178, 24.628], [4.201, 9.564, 16.723], [1.325, 4.177, 23.158], [0.203, 9.427, 22.862], [7.983, 5.92, 22.668], [7.977, 9.422, 22.667], [5.846, 8.601, 16.106], [3.987, 9.425, 24.259], [9.406, 2.866, 18.774], [5.456, 5.926, 22.86], [5.142, 7.675, 24.679], [6.826, 4.148, 21.04], [2.729, 9.425, 22.676], [5.532, 4.038, 19.387], [1.578, 7.589, 21.008], [0.314, 4.253, 19.471], [9.403, 8.371, 15.457], [7.947, 7.674, 24.62], [6.873, 0.639, 21.034], [4.58, 5.854, 15.651], [1.324, 7.678, 23.16], [7.88, 5.033, 16.145], [2.696, 0.675, 24.63], [3.02, 9.422, 20.522], [4.06, 7.706, 20.534], [3.993, 5.925, 24.256], [10.158, 2.917, 15.801], [6.576, 4.176, 23.153], [1.589, 0.744, 20.988], [10.388, 7.678, 24.683], [5.143, 4.176, 24.681], [2.699, 7.678, 24.631], [0.779, 7.738, 17.241], [1.58, 4.155, 21.04], [9.236, 9.425, 24.251], [2.733, 5.929, 22.675], [0.205, 2.427, 22.862], [5.452, 9.427, 22.863], [4.108, 4.133, 20.818], [9.238, 2.426, 24.252], [5.587, 0.64, 19.372], [4.357, 2.358, 16.884], [5.139, 0.676, 24.683], [2.856, 2.36, 20.586], [7.946, 0.678, 24.616], [10.386, 0.676, 24.68], [0.366, 7.662, 19.343], [4.152, 0.692, 20.856], [7.949, 4.178, 24.629], [9.385, 7.609, 20.731], [6.569, 0.677, 23.151], [7.98, 2.434, 22.668], [8.103, 9.288, 20.532], [0.208, 5.928, 22.867], [10.39, 4.174, 24.682], [1.471, 2.546, 19.02], [1.322, 0.677, 23.158], [9.237, 5.924, 24.254], [9.334, 0.737, 20.522], [1.488, 9.393, 19.185], [6.572, 7.677, 23.15], [6.927, 7.646, 21.022], [3.132, 5.991, 20.519], [6.832, 9.572, 18.962], [3.943, 7.652, 17.594], [2.731, 2.423, 22.676], [8.12, 5.987, 20.529], [5.453, 2.427, 22.862], [8.226, 2.492, 20.588], [9.453, 9.228, 18.819], [5.133, 1.864, 11.99], [9.571, 6.341, 16.437], [6.118, 6.164, 16.923], [5.726, 0.696, 17.142], [4.225, 2.348, 18.876], [5.872, 3.648, 17.053], [7.658, 9.572, 16.816], [1.121, 5.657, 15.701], [3.992, 9.997, 18.676], [1.695, 5.887, 19.007], [9.679, 5.881, 18.755], [0.19, 3.784, 12.122], [7.821, 7.424, 17.349], [3.434, 0.878, 15.84], [2.821, 3.495, 16.312], [6.848, 2.366, 19.105], [7.675, 10.391, 14.83], [1.446, 2.233, 15.188], [2.777, 8.564, 15.53], [7.518, 1.484, 12.87], [0.795, 9.215, 15.509], [8.112, 2.898, 16.948], [1.024, 0.457, 16.922], [2.687, 6.307, 16.759], [0.153, 0.664, 18.831], [4.251, 5.358, 18.556]]}, "structure_after_r2SCAN": {"cell_angstrom": [10.5, 10.5, 30.0], "elements": "O O O O O O O O Si O Si O O O Si O Si O O Si O Si O O Si Si Si O O O Si O O O Si O Si O O O Si O O O O O O O O Si Si Si Si O Si O O O O Si O O Si O Si O Si O O O Si Si Hf O O Hf Hf O O O O Hf O O O O O Hf O Hf O O O O Hf O O Hf O Hf O Hf O O O O O O Hf O O O O Hf Hf Hf O Hf O O Hf O O O Hf O Hf O O O Hf Hf O O Hf O Hf O O O Hf O Hf O O Eu Pa O O O Pa O O O O O O O O O O Pa O O Pa Eu O Pa Pa O", "tags": "00101010110110110010100000011110010101010110100010100010111100111010101121212222121221211112112121121212221122221211212211212212212211211112121111111111111111111111111111", "positions_angstrom": [[5.346, 7.885, 5.636], [6.791, 5.822, 6.037], [5.913, 0.186, 10.115], [0.037, 2.566, 6.852], [6.503, 6.531, 12.168], [3.437, 4.273, 8.271], [8.83, 5.414, 12.24], [1.665, 0.792, 5.884], [3.649, 8.945, 11.271], [9.987, 2.822, 20.278], [1.586, 2.216, 6.646], [7.318, 5.026, 10.103], [0.164, 8.908, 10.773], [2.336, 8.826, 7.382], [7.405, 0.711, 9.672], [2.018, 3.192, 10.389], [7.77, 0.373, 6.484], [4.191, 5.452, 6.012], [6.773, 3.862, 12.41], [1.474, 7.513, 7.858], [7.423, 2.138, 10.507], [8.383, 5.905, 6.306], [7.542, 0.557, 8.08], [5.347, 9.317, 7.832], [9.937, 8.491, 6.096], [5.214, 8.133, 8.947], [2.143, 9.734, 6.021], [9.495, -0.696, 16.968], [4.912, 8.615, 12.205], [3.877, 8.338, 9.79], [10.019, 10.357, 11.105], [5.153, 6.782, 8.031], [8.458, 3.424, 8.171], [1.961, 1.884, 12.886], [2.932, 2.97, 9.086], [3.466, 0.048, 11.093], [5.375, 6.476, 6.434], [7.412, 9.063, 12.447], [8.534, 5.994, 7.931], [2.382, 8.121, 11.824], [9.028, 3.075, 6.673], [9.614, 10.407, 12.666], [9.911, 4.873, 9.876], [8.937, 9.77, 6.185], [0.639, 6.324, 11.719], [9.098, 7.178, 5.559], [3.725, 9.862, 5.58], [1.899, 6.135, 7.079], [8.665, -0.124, 10.219], [8.52, 4.809, 9.041], [6.363, 8.083, 11.713], [2.922, 4.879, 6.84], [5.168, 9.394, 6.204], [10.449, 7.977, 7.55], [8.111, 10.302, 13.258], [0.84, 8.941, 5.317], [6.416, 8.055, 10.064], [0.43, 1.169, 10.814], [1.512, -0.844, 13.839], [1.188, 2.416, 11.586], [6.382, 10.398, 5.771], [2.355, 1.893, 8.032], [1.133, 7.634, 10.906], [4.264, 2.193, 9.606], [6.737, 2.309, 12.004], [8.192, 1.866, 5.976], [4.655, 1.076, 10.682], [2.261, 3.598, 6.048], [1.553, 7.172, 9.425], [8.988, 4.465, 5.821], [10.194, 5.03, 11.467], [7.311, 5.216, 11.726], [4.631, 0.938, 23.671], [7.543, 4.084, 18.351], [3.342, 2.691, 24.041], [4.946, 8.158, 16.17], [1.966, 2.69, 22.571], [0.844, 7.94, 22.274], [8.624, 4.433, 22.08], [8.618, 7.935, 22.08], [6.651, 7.409, 15.404], [4.628, 7.938, 23.672], [10.09, 1.276, 18.362], [6.097, 4.439, 22.273], [5.782, 6.188, 24.092], [7.456, 2.674, 20.455], [3.37, 7.938, 22.088], [6.18, 2.609, 18.806], [2.199, 6.08, 20.416], [0.928, 2.763, 18.886], [10.057, 7.288, 14.933], [8.588, 6.187, 24.032], [7.469, -0.839, 20.466], [5.162, 4.312, 15.098], [1.965, 6.191, 22.573], [8.367, 3.678, 15.495], [3.337, -0.812, 24.042], [3.663, 7.908, 19.954], [4.671, 6.206, 19.932], [4.634, 4.438, 23.669], [10.801, 1.856, 15.637], [7.217, 2.689, 22.566], [2.188, -0.701, 20.385], [11.028, 6.191, 24.096], [5.784, 2.688, 24.093], [3.34, 6.191, 24.044], [1.453, 6.323, 16.635], [2.206, 2.701, 20.448], [9.876, 7.938, 23.664], [3.374, 4.442, 22.087], [0.846, 0.94, 22.275], [6.092, 7.94, 22.276], [4.733, 2.671, 20.225], [9.878, 0.939, 23.664], [6.195, -0.82, 18.837], [5.005, 0.955, 16.362], [5.78, -0.811, 24.095], [3.507, 0.92, 20.015], [8.587, -0.809, 24.029], [11.027, -0.811, 24.093], [1.002, 6.182, 18.729], [4.743, -0.783, 20.279], [8.59, 2.691, 24.042], [10.018, 6.091, 20.107], [7.21, -0.81, 22.563], [8.62, 0.947, 22.08], [8.744, 7.799, 19.964], [0.849, 4.441, 22.28], [11.031, 2.687, 24.095], [2.144, 1.086, 18.446], [1.963, -0.81, 22.571], [9.878, 4.437, 23.666], [9.918, -0.793, 20.032], [2.127, 7.909, 18.644], [7.212, 6.19, 22.563], [7.569, 6.17, 20.445], [3.728, 4.502, 19.95], [7.494, 8.149, 18.381], [4.923, 6.158, 16.851], [3.372, 0.936, 22.089], [8.748, 4.504, 19.962], [6.094, 0.94, 22.275], [8.845, 1.005, 20.032], [10.107, 7.744, 18.286], [5.181, 1.849, 11.998], [10.236, 4.796, 15.798], [6.752, 4.78, 16.356], [6.276, -0.703, 16.679], [4.859, 0.901, 18.339], [6.467, 2.275, 16.582], [8.411, 8.182, 16.325], [1.866, 4.428, 14.957], [4.657, 8.441, 18.134], [2.339, 4.423, 18.382], [10.334, 4.372, 18.109], [0.188, 3.624, 12.07], [8.509, 6.037, 16.68], [4.016, -0.494, 15.349], [3.442, 2.142, 15.863], [7.466, 0.903, 18.557], [8.195, 10.104, 14.835], [1.972, 0.916, 14.866], [3.488, 7.19, 15.022], [7.443, 1.288, 13.037], [1.548, 7.855, 14.962], [8.667, 1.37, 16.373], [1.6, -0.971, 16.366], [3.388, 4.796, 16.197], [0.819, -0.789, 18.422], [4.871, 3.933, 17.965]]}, "run_times": ["melt and quench of 2 cells with the learned potential PET-MAD, 64 runs (170 atoms): 2,748 to 5,863 s each on 4 vCPUs (AMD EPYC, Intel Xeon).", "r²SCAN relaxation in VASP, 128 runs (170 atoms): 1,240 to 6,112 s each on 16 vCPUs (AMD EPYC, Intel Xeon).", "HSE06 single point in VASP, 4 runs (170 atoms): 1,778 to 3,280 s each on 16 vCPUs (AMD EPYC)."]}